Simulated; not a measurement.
{"formula": "ScMg8Pd6", "space_group": "R-3", "property": "plasma frequency and Fermi velocity", "method": {"name": "r²SCAN", "program": "The DFT code and BoltzTraP2 26.3.1", "known_error": "In our tests on 28 metals, its plasma frequencies missed the measured ones by 13% in the median and were mostly too high, most of all in the magnets Fe and FeSn, at 1.7 and 2.6 times the measured."}, "notes": ["BoltzTraP2 interpolated the bands from 2940 irreducible k-points. The sums over the Fermi surface are at 300 K, without spin–orbit coupling. The plasma frequency is Drude's, unscreened. All electrons are taken to have one mean free path λ, which isn't calculated. Correlations that make electrons heavier are left out."], "structure": {"cell": {"a": 7.75, "c": 16.353}, "sites": [["Sc", "3a", 0, 0, 0], ["Mg", "6c", 0, 0, 0.3344], ["Mg", "18f", 0.0032, 0.3282, 0.216], ["Pd", "18f", -0.0008, 0.6641, 0.2842]], "relaxed_in": "r²SCAN", "starting_structure": "a calculated one from the Alexandria database"}, "values": {"plasma_frequency_eV": 4.46, "rms_fermi_velocity_1e5_m_per_s": 6.32, "resistivity_times_mean_free_path_1e-16_ohm_m2": 16.4, "lowest_plasma_frequency_eV": 4.29, "highest_plasma_frequency_eV": 4.79, "resistivity_times_mean_free_path_along_best_axis_1e-16_ohm_m2": 14.5, "resistivity_times_mean_free_path_along_worst_axis_1e-16_ohm_m2": 17.6}, "ground_state": {"method": "r²SCAN", "program": "dft", "energy_above_hull_meV_per_atom": 69, "magnetic_order": "none"}, "notes_on_the_results": {"notes": ["The plasma frequency is 4.29 eV in the ab plane and 4.79 along c, with a root mean square of 4.46. On their own k-mesh, these sums have 0.36 states per eV and atom at the Fermi level.", "The resistivity times λ is 17.6 × 10⁻¹⁶ Ω m² in the ab plane and 14.5 along c, with a harmonic mean of 16.4."]}, "run_times": {"this_property": ["r²SCAN single point with band energies, 12 runs (15 atoms, 162 k-points): from 11 s (bands at 56 k-points) to 96 s (bands at 980 k-points) on 16 vCPUs (Intel Xeon), summing to 11 min.", "BoltzTraP2, band interpolation and Boltzmann transport, 5 runs (15 atoms, 6 bands): from 5 s (56 irreducible k-points) to 74 s (2,940 irreducible k-points) on 4 vCPUs (AMD EPYC), summing to 1.8 min.", "Together these used 2.9 vCPU-hours."]}}